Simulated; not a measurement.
{"formula": "Rh3PdPt3", "space_group": "R-3", "property": "magnetocrystalline anisotropy and orbital moments", "method": {"name": "r²SCAN with spin–orbit coupling, in the projected form, by second variation, summed by tetrahedra, without the spins' canting", "program": "dft", "known_error": "On 20 ferromagnetic metals in our tests, given their measured structures and orders, it had the measured easy direction for 16 and the anisotropy constant within a factor of two for 10, but another order can reverse its sign. r²SCAN has no unique form for spins that can tilt. On 60 random magnets with small cells, in the DFT code but with smearing, older PAW data and coarser k-meshes, the spin–orbit part in its multicollinear form, which we trust less, differed from the projected form's by a median of 21%, and had the other sign for 6."}, "notes": ["The anisotropy field is 2K/M, the magnetic hardness is √(K/μ₀M²), and the bound on the energy product is for a coercivity as large as that field.", "With so heavy an element, second variation can be a third off a self-consistent result.", "The anisotropy is for 0 K, and includes the dipolar energy. We haven't tested the orbital moments against measurements.", "The remaining notes are on the crystal's structure and ground state.", "The magnetic orders were compared without spin–orbit coupling, which is strong on Rh, and can change which is lowest.", "r²SCAN can give a metal moments that are too large, or that the real one lacks, and can choose the wrong order."], "structure": {"cell": {"a": 7.277, "c": 13.449}, "sites": [["Rh", "18f", 0.0488, 0.2341, 0.4188], ["Pd", "6c", 0, 0, 0.2526], ["Pt", "18f", 0.0454, 0.2406, 0.9171]], "relaxed_in": "r²SCAN", "starting_structure": "a calculated one from the Alexandria database"}, "values": {"anisotropy_constant_MJ_per_m3": 0.7, "anisotropy_energy_meV_per_magnetic_atom": 0.15, "easy_axis": "c", "direction_is_clear_of_the_k_point_error": true, "anisotropy_field_T": 3.6, "magnetic_hardness_parameter": 1.93, "bound_on_the_energy_product_kJ_per_m3": 47, "spin_magnetisation_T": 0.49, "orbital_moments_μB": {"spins along c": {"Rh": 0.052, "Pd": 0.014, "Pt": 0.073}, "spins along a": {"Rh": 0.058, "Pd": 0.014, "Pt": 0.068}}}, "ground_state": {"method": "r²SCAN", "program": "dft", "energy_above_hull_meV_per_atom": 25, "magnetic_order": "ferromagnetic"}, "notes_on_the_results": {"notes": ["Spin–orbit coupling is added to the collinear state by second variation. In r²SCAN the spin moments within atomic spheres are Rh 0.99, Pd 0.37, Pt 0.36 μB. The magnetic atoms are taken to be those of Rh.", "The easy axis is c. Spins at right angles to it, along a, cost 0.150 meV per magnetic atom more, so K = 0.70 MJ/m³, to within about 0.21 from the k-points and how they are summed.", "In meV per magnetic atom, the energy along a less that along c is made of +0.152 from spin–orbit coupling in second variation with smearing, −0.003 from removing the smearing and +0.001 from the dipolar fields between the atoms (without a sample's shape). Half the change in each element's spin–orbit energy is Rh −0.248, Pd +0.082, Pt +0.220. That splits what two elements cause together equally between them, and would add up to the first part if second order were exact. Here the shares add up to +0.054, which is far from it, so they are at best a rough guide to which element causes the anisotropy.", "Orbital moments are means over a site's atoms, projected on orthogonalised (Löwdin) atomic orbitals, in second variation, and positive where parallel to the atom's spin.", "The dipolar part is summed over the spin density of the run without spin–orbit coupling. It leaves out each atom's field on itself, taking an atom to be all the points that lie nearest to it.", "In its projected form, r²SCAN sees the spin density only along the direction that is being tested, so a tilt of the spins away from that direction has no exchange field. Symmetry lets the spins cant when they lie along some of these directions. The projected form leaves out the energy of that canting, which can exceed the whole anisotropy, and reverse its sign.", "By the DFT code's own check, second variation's spin–orbit part may be off even in sign, through terms of higher order in the coupling or too coarse a k-mesh.", "The finest k-mesh has 4,725 points. The directions' energies are summed on it by tetrahedra, which have no smearing but converge more slowly with the k-mesh. The density, the spin and orbital moments and the elements' shares have a Gaussian smearing of 0.1 eV. The PAW data and the cutoff, of 627 eV, are the defaults of the DFT code."]}, "run_times": {"this_property": ["r²SCAN single point (14 atoms, 175 k-points, spin-polarised): 22 s on 8 vCPUs (Intel Xeon).", "NumPy and SciPy, dipolar sum over the spin density: 5 s on 8 vCPUs (Intel Xeon).", "r²SCAN single point with force-theorem magnetic anisotropy, continued from the converged state, 2 runs (14 atoms, 175 k-points, spin-polarised): 4.6 min (1,400-point k-mesh for the non-self-consistent bands) and 14 min (4,725-point k-mesh for the non-self-consistent bands) on 8 vCPUs (Intel Xeon).", "Together these used 2.6 vCPU-hours."]}}